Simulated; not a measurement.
{"material": "amorphous Si₄₉B₃₇Al₁₄ oxynitride with 48% N", "nominal_atomic_percent": {"Al": 5.82, "B": 15.37, "N": 28.06, "O": 30.4, "Si": 20.36}, "how_its_cells_were_made": "The learned potential PET-MAD-S 1.6 cooled 6 melts of about 101 atoms (starting temperature 3800 to 4200 K) at 110 K/ps, with its pressure corrected to DFT's, to 45% of their starting temperature, and then to 300 K in a few ps. VASP, in r²SCAN+rVV10 without spin, then relaxed each glass's atoms and volume at 0 K. Springs kept the hot anions from pairing. So fast a quench leaves more disorder than a real glass has, and the composition may really crystallise or unmix.", "caution": "Some of these results are doubtful; see the notes after them.", "cell": "Number 3 of 6. One cell's values scatter about the glass's.", "atoms_in_the_cell": {"Al": 6, "B": 16, "N": 28, "O": 31, "Si": 20}, "structure": {"method": "A learned potential's quench, last relaxed in r²SCAN+rVV10 by our DFT code.", "cubic_cell_side_angstrom": 10.344, "positions_angstrom": {"Al": [[9.69, 6.5, 9.58], [1.71, 4.15, 4.0], [9.13, 4.84, 5.56], [10.28, 2.01, 6.84], [1.28, 8.36, 0.79], [4.94, 2.16, 8.05]], "B": [[0.65, 8.33, 8.35], [0.31, 9.1, 3.27], [4.41, 1.29, 0.0], [3.38, 6.37, 4.58], [6.62, 0.72, 4.45], [10.21, 2.31, 4.29], [2.15, 3.24, 6.84], [10.09, 2.01, 0.41], [4.9, 6.36, 0.3], [4.97, 9.91, 6.93], [5.75, 2.52, 3.45], [6.97, 8.43, 4.32], [7.31, 6.48, 3.08], [8.5, 2.12, 5.09], [7.41, 4.08, 2.52], [0.53, 4.47, 7.85]], "N": [[3.25, 5.4, 3.4], [2.46, 4.58, 0.57], [9.58, 1.12, 5.2], [6.52, 1.61, 8.77], [1.92, 4.02, 8.04], [4.36, 0.86, 6.93], [2.43, 7.32, 5.12], [4.64, 6.01, 5.34], [6.01, 6.45, 7.76], [5.07, 0.11, 0.14], [0.76, 5.21, 2.78], [9.19, 3.27, 4.6], [5.25, 3.77, 7.05], [0.02, 4.95, 9.08], [10.12, 8.69, 4.65], [5.68, 9.32, 8.04], [1.74, 1.86, 6.74], [5.2, 3.57, 4.39], [6.61, 5.26, 2.83], [7.4, 9.84, 4.48], [1.06, 2.46, 3.6], [7.3, 4.95, 5.83], [7.11, 1.92, 5.32], [4.04, 2.44, 9.77], [2.6, 3.94, 5.65], [5.03, 5.09, 9.84], [5.51, 1.08, 3.58], [4.86, 7.72, 10.15]], "O": [[8.66, 6.36, 3.36], [0.77, 7.68, 7.15], [9.43, 6.38, 0.9], [4.61, 8.99, 5.9], [2.29, 7.17, 1.48], [3.17, 0.55, 4.55], [8.68, 7.49, 8.58], [8.52, 9.53, 6.84], [4.68, 6.22, 1.62], [4.59, 3.66, 1.83], [8.77, 2.21, 0.06], [6.85, 2.84, 2.69], [0.84, 7.63, 9.54], [0.01, 9.54, 8.53], [6.96, 7.66, 5.47], [0.09, 8.54, 2.08], [2.59, 9.43, 0.31], [6.74, 7.75, 3.16], [3.01, 1.24, 2.13], [4.23, 9.28, 2.4], [0.15, 1.18, 1.43], [7.84, 9.76, 9.53], [3.55, 7.6, 7.76], [1.14, 10.17, 3.34], [0.01, 6.02, 5.37], [7.37, 4.06, 8.79], [8.67, 4.16, 2.03], [8.98, 1.94, 7.9], [0.79, 2.6, 10.1], [2.22, 9.6, 6.55], [10.15, 3.94, 6.8]], "Si": [[1.36, 4.06, 9.7], [8.77, 9.09, 8.37], [5.05, 7.75, 8.43], [0.67, 7.46, 5.5], [9.55, 5.54, 2.24], [4.0, 0.37, 3.18], [4.03, 3.92, 0.31], [6.0, 4.88, 8.43], [1.38, 1.2, 2.52], [4.9, 5.01, 2.76], [2.83, 0.71, 6.14], [6.24, 6.34, 6.05], [6.45, 3.48, 5.66], [2.16, 5.68, 1.94], [3.18, 8.3, 6.33], [6.36, 0.01, 9.24], [4.1, 9.06, 0.74], [8.97, 9.8, 5.31], [4.2, 4.33, 5.63], [7.96, 2.48, 9.0]]}}, "density": {"method": "The volume that VASP's r²SCAN+rVV10 gave after the learned potential's quench.", "known_error": "It was 4% from the measured density (root mean square) in 45 oxide glasses and dense films.", "g_per_cm3": 2.68}, "thermal_conductivity": {"method": "Calculated by the harmonic theory of Allen and Feldman, in r²SCAN+rVV10 without spin, by our plane-wave PAW DFT code. That relaxed the cell's atoms again at its volume, to 0.003 eV/Å, and found its force constants by perturbation theory, at 500 eV and Γ. They were interpolated to 4×4×4 wavevectors, with the long-ranged forces of the Born charges. A mode's diffusivity sums its couplings to the others by the heat flux, and we gave that sum's delta function a Gaussian's standard deviation of 1.9 meV, which is four spacings of the lower half of the modes. The modes have Bose–Einstein statistics, and the structure is frozen at every temperature. Anharmonicity, the long free paths of sound waves, any electrons' heat and a film's interfaces are left out.", "known_error": "It usually reads low, and it failed its check on films. For about 55 bulk oxide glasses at room temperature, it gave a median 0.8 of the measured value, and 0.65 to 1.1 for eight in ten. About a quarter of those were measured as diffusivities, which we multiplied by our own heat capacities. For 19 oxide and nitride films the median was 0.8 too, but that range was 0.5 to 1.6, and it predicted the changes between one laboratory's films no better than assuming none. In–Zn and In–Ga–Zn oxides read 0.45 to 0.75, and no oxide of Hf or Zr could be checked. Other temperatures are nearly unchecked, and the cold values can be much lower still, as Si₃N₄'s was at 100 K.", "at_300_k_w_per_m_k": 1.12, "along_x_y_and_z_at_300_k_w_per_m_k": [1.12, 1.17, 1.08], "by_temperature_w_per_m_k": {"100 K": 0.445, "150 K": 0.687, "200 K": 0.873, "250 K": 1.01, "300 K": 1.12, "400 K": 1.28, "500 K": 1.37, "600 K": 1.43}}, "dielectric_response": {"method": "Perturbation theory in r²SCAN+rVV10 by our DFT code, on a shifted 2×2×2 mesh, with the ions' part from the harmonic modes at Γ. One soft mode can dominate that part in a cell.", "known_error": "These weren't themselves checked against measurements. In 356 oxide cells both constants were a median 2% above those of a method in VASP, whose static constant erred by about 25% against measured oxides. That one was 1.6 to 1.8 times too high for five of nine films with much La or Zr, and only 0.4 to 0.6 of the four highest measured constants, those of Nb₂O₅, SrTa₂O₆, LaLuO₃ and a bismuth borate.", "electronic_dielectric_constant": 3.15, "static_dielectric_constant": 6.59, "mean_born_charges_e": {"Al": 2.78, "B": 2.11, "N": -2.17, "O": -1.8, "Si": 3.31}}, "notes_on_the_results": {"caution": ["In this cell, as last relaxed in r²SCAN+rVV10 by our DFT code, boron has only two neighbours within 2 Å at 1 of 16 sites. The learned potential's fast quench often leaves such atoms, which a real glass needn't have. In r²SCAN+rVV10, cells with them typically have a harmonic mode at 1,800 to 2,100 cm⁻¹, which cells without them lack."]}, "run_times": ["r²SCAN+rVV10 relaxation, perturbation theory with a field and Allen–Feldman sums in our DFT code (101 atoms): 374 s on 16 vCPUs (AMD EPYC)."]}